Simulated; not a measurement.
{"formula": "ZrMn2Ge2", "space_group": "I4/mmm", "property": "magnetic ground state among collinear orders", "method": {"name": "r²SCAN", "program": "dft", "known_error": "On metals of V to Ni other than oxides and halides in our tests, it told rightly whether a magnet has a net moment or is an antiferromagnet in 82 of 96, made strong magnets' net moments 14% too large on average, and gave moments to 13 of 22 that have no magnetic order. Its competing phases and elements may have used any of our builds. Put on one zero, their energies agreed within 0.13 meV per atom in nine of ten, but about one magnetic run in fifty ended in another state."}, "notes": ["The moments are spins alone, and a site's is that within a sphere whose radius is about 0.4 of its atom's shortest bond.", "The polarisation is averaged over about 0.1 eV.", "Moments that are too large can reverse the polarisation's sign, as they do in iron.", "In our tests r²SCAN made most magnetic metals' net moments too large, a few by over half. A weak moment can be several times too large, and even a large one may not be real."], "caution": "Some of these results are doubtful; see the notes after them.", "structure": {"cell": {"a": 3.778, "c": 10.968}, "sites": [["Zr", "2a", 0, 0, 0], ["Mn", "4d", 0, 0.5, 0.25], ["Ge", "4e", 0, 0, 0.3893]], "relaxed_in": "r²SCAN", "starting_structure": "a calculated one from the Open Quantum Materials Database"}, "values": {"magnetic_order": "ferromagnetic", "kind_of_order_is_decided_in_this_method": true, "net_moment_μB_per_formula_unit": 4.93, "magnetisation_T": 0.73, "site_moments_μB": {"Zr": -0.18, "Mn": 2.64, "Ge": -0.07}, "spin_polarisation_at_fermi_level_percent": 4, "list_of_orders": [{"order": "parallel spins", "energy_meV_per_magnetic_atom": 0}, {"order": "spins opposed in none of the Mn–Mn pairs at 2.67 Å and half at 5.48 Å", "energy_meV_per_magnetic_atom": 22}, {"order": "spins opposed in half of the Mn–Mn pairs at 2.67 Å and half at 5.48 Å", "energy_meV_per_magnetic_atom": 30}, {"order": "spins opposed in none of the Mn–Mn pairs at 2.67 Å and all at 5.48 Å", "energy_meV_per_magnetic_atom": 37}, {"order": "spins opposed in all of the Mn–Mn pairs at 2.67 Å and none at 5.48 Å", "energy_meV_per_magnetic_atom": 92}]}, "ground_state": {"method": "r²SCAN", "program": "dft", "energy_above_hull_meV_per_atom": 69}, "notes_on_the_results": {"notes": ["By their coarse meshes of k-points, the list's energies can be several meV off.", "This is the lowest state found from 16 collinear starts. The list's distances and energies, per Mn, are from rougher runs with fewer k-points, on the structure relaxed from parallel spins. With the two compared states relaxed and with the full k-points, the best other state (spins opposed in half of the pairs at 2.67 Å and half at 5.48 Å) lies 4.4 meV per Mn higher. The best other state turns over less often than the simplest orders do, as with two layers up and two down, or unevenly, as with one spin in four. Against parallel spins, the lowest of the simplest lies at +31 meV per Mn with the full k-points. The list leaves out further states, from +60 up.", "The best other state, which lay at +30 meV per Mn in the rougher runs, has relaxed into a structure that differs from the ground state's by a strain of up to 2.4%. A start with parallel spins that is relaxed from there reaches no clearly lower form."]}}